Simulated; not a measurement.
{"formula": "Ca3Au2Si4", "space_group": "C2/m", "property": "plasma frequency and Fermi velocity", "method": {"name": "r²SCAN", "program": "The DFT code and BoltzTraP2 26.3.1", "known_error": "In our tests on 28 metals, its plasma frequencies missed the measured ones by 13% in the median and were mostly too high, most of all in the magnets Fe and FeSn, at 1.7 and 2.6 times the measured."}, "notes": ["BoltzTraP2 interpolated the bands from 757 irreducible k-points. The sums over the Fermi surface are at 300 K, without spin–orbit coupling. The plasma frequency is Drude's, unscreened. All electrons are taken to have one mean free path λ, which isn't calculated. Correlations that make electrons heavier are left out."], "values": {"plasma_frequency_eV": 3.71, "rms_fermi_velocity_1e5_m_per_s": 5.69, "resistivity_times_mean_free_path_1e-16_ohm_m2": 22.1, "lowest_plasma_frequency_eV": 2.07, "highest_plasma_frequency_eV": 4.9, "resistivity_times_mean_free_path_along_best_axis_1e-16_ohm_m2": 13.5, "resistivity_times_mean_free_path_along_worst_axis_1e-16_ohm_m2": 58.8}, "structure": {"cell": {"a": 11.34, "b": 4.095, "c": 8.478, "beta": 99.34}, "sites": [["Ca", "2a", 0, 0, 0], ["Ca", "4i", 0.3341, 0, 0.3334], ["Au", "4i", 0.3895, 0, 0.7227], ["Si", "4i", 0.0515, 0, 0.3939], ["Si", "4i", 0.2778, 0, 0.9421]], "relaxed_in": "r²SCAN", "starting_structure": "a calculated one from the Alexandria database"}, "ground_state": {"method": "r²SCAN", "program": "dft", "energy_above_hull_meV_per_atom": 33, "magnetic_order": "none"}, "notes_on_the_results": {"notes": ["The plasma frequency is 4.90 eV along b, 3.60 at 9° from [10−1] and 2.07 at 8° from [101], with a root mean square of 3.71. On their own k-mesh, these sums have 0.35 states per eV and atom at the Fermi level.", "The resistivity times λ is 13.5 × 10⁻¹⁶ Ω m² along b, 22.5 at 6° from [10−1] and 58.8 at 11° from [101], with a harmonic mean of 22.1."]}, "run_times": {"this_property": ["r²SCAN single point with band energies, 5 runs (9 atoms, 240 k-points): from 11 s (bands at 111 k-points) to 24 s (bands at 757 k-points) on 16 vCPUs (AMD EPYC), summing to 83 s.", "BoltzTraP2, band interpolation and Boltzmann transport, 3 runs (9 atoms): from 5 s (5 bands, 111 irreducible k-points) to 7 s (4 bands, 757 irreducible k-points) on 4 vCPUs (AMD EPYC), summing to 17 s.", "Together these used 23 vCPU-minutes."]}}